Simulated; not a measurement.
{"formula": "KNpSnCl6", "space_group": "P-31c", "property": "Bader charges", "method": {"name": "r²SCAN+U (U = 1 eV on Np), with Bader's analysis of the density", "program": "our DFT code", "known_error": "In our tests on over 100 crystals, our DFT code's and VASP's mean charges of an element differed by 0.01 e in the median, and by about 0.3 e at most, in perchlorates, where our DFT code's match a calculation with all the electrons."}, "notes": ["A Bader charge is not an oxidation state: in a salt it's usually smaller, and in an alloy it also counts how the atoms share the space.", "Our own script averages the atoms' charges, and gives any maximum of the density on a bond between two like atoms of a non-metal or metalloid to those atoms.", "The values leave out spin–orbit coupling.", "The remaining notes are on the crystal's structure and ground state.", "The ground state's moments on neptunium are the spins alone, without the orbital moments that spin–orbit coupling brings. The real moments on neptunium, and their order, may be quite different, or they may vanish.", "With spin–orbit coupling a gap in r²SCAN+U is usually too narrow, so it needn't be nearer the real one than the gap without.", "r²SCAN+U can choose the wrong magnetic order, or give one to a crystal that really has none."], "caution": "The crystal's structure or ground state is in some doubt; see the notes after the results.", "values": {"mean_charges_e": {"K": 0.89, "Np": 2.11, "Sn": 1.37, "Cl": -0.73}, "mean_basin_volumes_Å3": {"K": 22.7, "Np": 21.6, "Sn": 22.6, "Cl": 37.3}}, "structure": {"cell": {"a": 7.397, "c": 12.854}, "sites": [["K", "2b", 0, 0, 0], ["Np", "2c", "1/3", "2/3", 0.25], ["Sn", "2d", "2/3", "1/3", 0.25], ["Cl", "12i", 0.0079, 0.3633, 0.1339]], "relaxed_in": "r²SCAN+U (U = 1 eV on Np)", "starting_structure": "a calculated one from the Alexandria database"}, "ground_state": {"method": "r²SCAN+U", "program": "our DFT code", "energy_above_hull_meV_per_atom": 61, "magnetic_order": "ferromagnetic", "kind_of_order_is_decided_in_this_method": false}, "notes_on_the_results": {"notes": ["The basins leave out 5% of the cell, where the density is under 0.001 electrons per bohr³.", "The remaining notes are on the crystal's structure and ground state.", "The magnetic order is undecided, since the lowest states are too close to rank with confidence. The spins lie 7.4 Å or more apart and hardly couple, so they would be paramagnetic at all but the lowest temperatures."]}, "run_times": {"this_property": ["Our DFT code, r²SCAN+U single point with Bader charges (18 atoms, 75 k-points, spin-polarised): 35 s on 16 vCPUs (Intel Xeon)."]}}